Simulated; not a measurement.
{"formula": "Na4CoIr3S8", "space_group": "R-3m", "property": "Mössbauer parameters", "of": {"nucleus": "193Ir"}, "method": {"name": "r²SCAN", "program": "dft", "known_error": "These runs use's own PAW data, which differ from the ground state's."}, "notes": ["Spin–orbit coupling is left out, which can move the gradients at and beside Ir. In our tests it moved some heavy elements' by next to nothing, and Bi's in Bi₂Se₃ by over half."], "structure": {"cell": {"a": 7.19, "c": 18.648}, "sites": [["Na", "3a", 0, 0, 0], ["Na", "9e", 0.5, 0, 0], ["Co", "3b", 0, 0, 0.5], ["Ir", "9d", 0.5, 0, 0.5], ["S", "6c", 0, 0, 0.2297], ["S", "18h", 0.1625, 0.8375, 0.5622]], "relaxed_in": "r²SCAN", "starting_structure": "a calculated one from the Alexandria database"}, "values": {"sites": {"Ir": {"isomer_shift_mm_per_s": -0.78, "quadrupole_splitting_mm_per_s": 1.74, "Vzz_1e21_V_per_m2": 10.7, "asymmetry": 0.61, "Vzz_axis": "along c"}}}, "ground_state": {"method": "r²SCAN", "program": "dft", "energy_above_hull_meV_per_atom": 19, "magnetic_order": "none"}, "notes_on_the_results": {"notes": ["The parameters are for atoms at rest. Velocities are for the γ ray of 73 keV. The splitting has the sign of eQVzz, for the ground level's tabulated quadrupole moment Q of +751 mb (Stone, IAEA, INDC(NDS)-0833, 2021).", "By Löwdin's projections in the DFT code, Ir's d orbitals hold 7.85 electrons, and dxy + dx²−y² − (dxz + dyz)/2 − dz² is −0.10, with z along the axis of Vzz. These counts move charge from anions to cations, so they compare only between sites with like neighbours, and to about 0.03 electron. A positive imbalance makes Vzz more positive, but uneven p orbitals, which aren't counted, often outweigh it.", "The isomer shift is against Ir metal, from the density at the nucleus by a straight line that is fitted to the measured shifts of 7 sites. So few sites make the known error itself unsure, and five of them are complex ions, which we calculated in salts of our own choice.", "The remaining notes are on the crystal's structure and ground state.", "At its size, the gap in r²SCAN is typically 20 to 40% too narrow, by our tests, and can be under half the real one."]}, "run_times": {"this_property": ["r²SCAN single point with electric field gradients (16 atoms, 162 k-points): 17 s on 4 vCPUs (Intel Xeon).", "r²SCAN single point (16 atoms, 162 k-points): 32 s on 4 vCPUs (Intel Xeon).", "Together these used 3.3 vCPU-minutes."]}}